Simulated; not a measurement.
{"formula": "AgAu2Te4", "space_group": "I4_1/a", "property": "plasma frequency and Fermi velocity", "method": {"name": "r²SCAN+rVV10", "program": "The DFT code and BoltzTraP2 26.3.1", "known_error": "In our tests on 28 metals, its plasma frequencies missed the measured ones by 13% in the median and were mostly too high, most of all in the magnets Fe and FeSn, at 1.7 and 2.6 times the measured."}, "notes": ["BoltzTraP2 interpolated the bands from 625 irreducible k-points. The sums over the Fermi surface are at 300 K, without spin–orbit coupling. The plasma frequency is Drude's, unscreened. All electrons are taken to have one mean free path λ, which isn't calculated. Correlations that make electrons heavier are left out."], "values": {"plasma_frequency_eV": 2.04, "rms_fermi_velocity_1e5_m_per_s": 3.26, "resistivity_times_mean_free_path_1e-16_ohm_m2": 42.1, "lowest_plasma_frequency_eV": 1.14, "highest_plasma_frequency_eV": 2.37, "resistivity_times_mean_free_path_along_best_axis_1e-16_ohm_m2": 31.8, "resistivity_times_mean_free_path_along_worst_axis_1e-16_ohm_m2": 120}, "structure": {"origin_choice": 2, "cell": {"a": 7.261, "c": 14.264}, "sites": [["Ag", "4a", 0, 0.25, 0.125], ["Au", "8d", 0, 0, 0.5], ["Te", "16f", 0.164, 0.068, 0.3343]], "relaxed_in": "r²SCAN+rVV10", "starting_structure": "a calculated one from the Alexandria database"}, "ground_state": {"method": "r²SCAN+rVV10", "program": "dft", "energy_above_hull_meV_per_atom": 61, "magnetic_order": "none"}, "notes_on_the_results": {"notes": ["The plasma frequency is 2.37 eV in the ab plane and 1.14 along c, with a root mean square of 2.04. On their own k-mesh, these sums have 0.40 states per eV and atom at the Fermi level.", "The resistivity times λ is 31.8 × 10⁻¹⁶ Ω m² in the ab plane and 120 along c, with a harmonic mean of 42.1."]}, "run_times": {"this_property": ["r²SCAN+rVV10 single point with band energies, 7 runs (14 atoms, 128 k-points): from 11 s (bands at 34 k-points) to 67 s (bands at 320 k-points) on 16 vCPUs, summing to 5.1 min.", "BoltzTraP2, band interpolation and Boltzmann transport, 4 runs (14 atoms): from 2 s (5 bands, 34 irreducible k-points) to 3 s (6 bands, 625 irreducible k-points) on 4 vCPUs (Intel Xeon), summing to 9 s.", "Together these used 82 vCPU-minutes."]}}